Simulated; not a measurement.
{"formula": "SrFe(PO4)2", "space_group": "P-1", "property": "magnetic ordering temperature, exchange couplings and magnons", "method": {"name": "r²SCAN+U (U = 2.5 eV on Fe) fit to collinear orders' energies, with a classical Monte Carlo", "program": "The DFT code and UppASD 6.0.2", "known_error": "On oxides and fluorides with a U it was mostly too low, and came within a quarter of the measured ordering temperature for 7 of 9 in our first test but only 1 of 11 in a second, where it gave 0.1 to 2 times the measured one, and it was far too high for a ferromagnetic iodide."}, "notes": ["The couplings are from the energies of collinear orders, with the relaxed crystal held. 18 runs were made, in cells of up to 48 atoms. The k-meshes have 30 to 60 points.", "The Curie–Weiss temperature is much rougher than an ordering temperature, and can have the wrong sign where couplings compete.", "With the same couplings, quantum spins S would have mean-field and Curie–Weiss temperatures (S + 1)/S times as large as these classical ones.", "With a U the couplings and magnons may still be too strong. Classical spins order too low, which can hide that in the temperature.", "The remaining notes are on the crystal's structure and ground state.", "In our tests on oxides, the gap in r²SCAN with a U missed measured ones by 0.5 eV on average, and was about as often too wide as too narrow.", "r²SCAN+U can choose the wrong magnetic order, or give one to a crystal that really has none."], "caution": "Some of these results are doubtful; see the notes after them.", "structure": {"cell": {"a": 5.347, "b": 7.047, "c": 9.115, "alpha": 109.28, "beta": 99.78, "gamma": 97.86}, "sites": [["Sr", "2i", 0.2425, 0.1932, 0.4335], ["Fe", "2i", 0.1608, 0.8387, 0.0499], ["P", "2i", 0.1079, 0.5696, 0.2631], ["P", "2i", 0.3502, 0.0345, 0.8026], ["O", "2i", 0.0684, 0.4003, 0.1021], ["O", "2i", 0.1014, 0.4715, 0.6468], ["O", "2i", 0.1158, 0.9659, 0.8711], ["O", "2i", 0.1222, 0.7799, 0.2475], ["O", "2i", 0.2468, 0.0052, 0.6289], ["O", "2i", 0.3429, 0.559, 0.3811], ["O", "2i", 0.4395, 0.0963, 0.1876], ["O", "2i", 0.4974, 0.7506, 0.0832]], "relaxed_in": "r²SCAN+U (U = 2.5 eV on Fe)", "starting_structure": "a calculated one from the Alexandria database"}, "values": {"neel_temperature_K": null}, "ground_state": {"method": "r²SCAN+U", "program": "dft", "energy_above_hull_meV_per_atom": 136, "magnetic_order": "antiferromagnetic"}, "notes_on_the_results": {"notes": ["The fit is too poor for any of the figures below to be given as a value. Such a misfit comes from couplings of more than two spins, from orbitals that are filled differently in different orders, or from longer couplings than could be fitted.", "They are fitted to E = −Σ J e·e over pairs of unit vectors, so a positive J favours parallel spins. There are 7 couplings, out to 7.8 Å, which take in those of longer bonds. Of the couplings, 4 are too small to tell from none, and taken as none. The fit misses the energies by 1.1 meV per spin, where those energies span 16 meV per spin. The spins are Fe 4.0 μB, by the orders' net moments.", "The chief couplings in meV, each with the first atom's number of such neighbours and how their spins lie: Fe–Fe +6.73 (1 at 4.40 Å, parallel), −4.17 (1 at 4.57 Å, opposed), −2.70 (2 at 5.35 Å, opposed).", "All of one atom's couplings add up to: Fe +16.3 meV. In such a sum each counts as positive where it favours this order. In the model, parallel spins lie 9.6 meV per spin above this order, with the structure held.", "In the model this order is stable against every small turn, so no spiral, canting or other order lies lower.", "In a classical Monte Carlo (UppASD) it orders at 25 K, against 63 K in mean field. In one direction its order has next to no stiffness, since its layers or chains are hardly coupled or since couplings cancel, and a lone layer or chain of such spins never quite orders. So the Monte Carlo's figure is only an estimate: the temperature at which the order spreads across the finite sample that was simulated, or across one of its layers. Whether and where the real crystal orders would depend on its anisotropy and on quantum fluctuations, which are left out. The Curie–Weiss temperature is −11 K for these classical spins.", "Magnons, by UppASD's linear spin-wave theory without anisotropy: their band is 12 meV wide, and long waves travel at 3.7 km/s in the fastest direction. The long waves' speed in the slowest direction couldn't be settled."]}, "run_times": {"this_property": ["r²SCAN+U single point, 18 runs (spin-polarised): from 13 s (24 atoms, 60 k-points) to 45 s (48 atoms, 36 k-points) on 16 vCPUs (AMD EPYC), summing to 9.8 min.", "UppASD, classical Heisenberg Monte Carlo temperature scan with the model's ground state and spin waves (4 spins and 8 couplings per cell, supercells of some thousands of spins): 27 s on 16 vCPUs (Intel Xeon).", "Together these used 2.7 vCPU-hours."]}}